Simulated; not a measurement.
{"formula": "Hf6In2S", "space_group": "Fm-3m", "property": "band gap under pressure", "method": {"name": "r²SCAN, from cells of slightly less and more volume with the shape and atoms relaxed, at 0 K", "program": "dft", "known_error": "In our tests of r²SCAN on nine mostly stiff crystals without moments, the gap's dE/d ln V was on average 1.0 eV from the measured one and its dE/dP 7 meV per GPa, though a soft crystal's error per GPa can be many times that."}, "notes": ["The slopes leave out spin–orbit coupling, which can change them.", "The remaining notes are on the crystal's structure and ground state.", "In an intermetallic compound, boride, carbide or silicide of a transition metal, the gap in r²SCAN can be too wide as well as too narrow."], "caution": "Some of these results are doubtful; see the notes after them.", "structure": {"cell": {"a": 9.179}, "sites": [["Hf", "24e", 0.2692, 0, 0], ["In", "8c", 0.25, 0.25, 0.25], ["S", "4a", 0, 0, 0]], "relaxed_in": "r²SCAN", "starting_structure": "a calculated one from the Alexandria database"}, "values": {"gap_slope_with_pressure_meV_per_GPa": -3.9, "gap_slope_with_log_volume_eV": 0.44, "least_direct_gap_slope_with_log_volume_eV": 0.41, "hydrostatic_bulk_modulus_GPa": 114}, "ground_state": {"method": "r²SCAN", "program": "dft", "energy_above_hull_meV_per_atom": 55, "band_gap_eV": 0.17, "band_gap_with_spin_orbit_eV": 0.14, "magnetic_order": "none"}, "notes_on_the_results": {"notes": ["With 1% less and more volume (steps of 0.01 in ln V), and the shape and atoms relaxed, the pressure changes by +1.17 and −1.12 GPa, which is a bulk modulus of 114 GPa.", "The r²SCAN gap changes by −4 meV when squeezed and by +4 meV when stretched, so dE/d ln V is 0.44 eV and dE/dP is −3.9 meV per GPa.", "The least direct gap changes by −4 meV when squeezed and by +4 meV when stretched, so its dE/d ln V is 0.41 eV and its dE/dP is −3.6 meV per GPa.", "A slope of under 1 eV in the volume is within the method's error, so even its sign is unsure."]}, "run_times": {"this_property": ["r²SCAN relaxation in a fixed cell, 3 runs (9 atoms, 6×6×6 k-mesh, 3 steps): 10 to 11 s each on 4 vCPUs (AMD EPYC), summing to 31 s.", "r²SCAN single point with band energies, 3 runs (9 atoms, 5×5×5 k-mesh): from 9 s (bands at 33 k-points) to 13 s (bands at 52 k-points) on 4 vCPUs (AMD EPYC), summing to 34 s.", "Together these used 4.3 vCPU-minutes."]}}